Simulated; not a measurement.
{"step": "BH2OC(CF3)(CHC(CF3)(O))* → hfac* + BH2*", "abbreviations": {"hfac": "hexafluoroacetylacetonate, C5HO2F6"}, "face": "Ru(0001)", "about": "Part of a network of reactions for the thermal atomic layer deposition of Ru on itself. The slab was cut from the crystal at rev-vdW-DF2's lattice (a = 2.711, c = 4.276 Å), and is 6.4 Å thick, with its lowest 50% of atoms held. In rev-vdW-DF2's tests of this slab with Cl, CO and an adatom, a finer k-mesh than the energies' moved an energy of adsorption by up to 0.01 eV (0.5%), a wider cell (where the site was the same) by 0.01 eV (0.6%), and more held layers by 0.07 eV (3.3%), where the percentages are of those energies' mean size.", "method": "Plane-wave PAW DFT in our DFT code. rev-vdW-DF2 made the structures and vibrations, from starts that learned potentials proposed, and r²SCAN+rVV10, optB88-vdW and RPBE are single points on those structures. optB88-vdW is close kin to rev-vdW-DF2, so their agreement shows little, and RPBE has no dispersion, so it binds large fragments too weakly. A star marks what is adsorbed. Each fragment is alone in its cell on a clean face, where a film that grows is crowded and rough. Energies are electronic, with no zero-point energy unless they say so. The slab is Ru100, with its lowest 50 atoms held, in a cell of 1.59 nm² by 25 Å, with a dipole correction. Its k-mesh is 2×2 shifted for structures and 3×3 shifted for energies, which are extrapolated from a Gaussian smearing of 0.2 eV. Each energy had a search for lower electronic states. rev-vdW-DF2's also tested for a magnet, and the other methods have spin only where it found one. Wavenumbers are with the slab held still, so by the reduced mass the stretch of a bond to one of its atoms is too low, by up to about half where that atom is much the lighter. Reactants and products are each at their lowest found, and apart, from runs that aren't among those timed here. Free molecules and solids were relaxed in rev-vdW-DF2 too, in cells and meshes of their own, and each method has one cutoff for them and the slab. Atoms count as bonded within 1.22 times the sum of their covalent radii plus 0.1 Å, and hollows of different stacking aren't told apart.", "search": "The learned potential PET-MAD began 18 scans and 40 guesses with the bonds half made, and refined the lowest, which it also tried at 24 other places. Another learned potential climbed from 32 copies of the lowest tops. DFT tried 2 of the lowest paths, and a lower one may exist. Moves between sites and conformers are taken to be faster than the step. One calculator jumped between all these structures, which is the likely cause of any warning on its trajectory's energy.", "known_errors": ["Against 15 barriers of small molecules on Ru, Rh, Ir and NiAl, derived from measurements (three are those of functionals that match molecular beams, one of them RPBE), the mean absolute error was 0.41 eV (46% of the mean size) in rev-vdW-DF2, 0.50 (55%) in r²SCAN+rVV10, 0.35 (39%) in optB88-vdW and 0.16 (18%) in RPBE. On average rev-vdW-DF2 put the 7 from the gas 0.56 eV (77%) too low, the 5 splittings on the surface 0.29 eV (31%) too low and the 3 recombinations 0.28 eV (22%) too high. In rev-vdW-DF2, 29 differences between them of over 0.2 eV (0.87 on average) were 58% off, and 86% had the right sign. So rev-vdW-DF2 missed our pass mark (0.2 eV and 25%, with differences under 50% off and 85% right in sign). RPBE met it. Trends between faces are barely tested. No measured case had a halogen, a precursor or a large ligand, or was on Mo or a silicide.", "A random 162 steps were searched again on PET-MAD alone, about three times as hard and from another seed. In rev-vdW-DF2 its top was over 0.1 eV lower (about 14% of a typical barrier) in 24, and that much higher in 11. Only 10 of the lower ones were converged saddles that lead to the products, and those were at most 0.5 eV lower.", "As a test of the program alone, VASP made r²SCAN+rVV10 single points on the same structures for 1099 steps of smaller fragments without spin. Its barriers differed from our DFT code's by a mean 0.004 eV (0.6% of their mean size), and by at most 0.03."], "outcome": "The top is a saddle that was converged on DFT's forces, with a negative curvature along its mode. DFT relaxations from its two sides gave the structures before and after it. Those could stop at 0.05 eV/Å, so either may be a shelf and no true minimum.", "top_above_the_reactants_eV": {"rev-vdW-DF2": 0.72, "r²SCAN+rVV10": 0.74, "optB88-vdW": 0.72, "RPBE": 0.78, "range": "0.06 eV, 8% of their mean size (0.02 eV without RPBE)"}, "top_above_the_free_molecule_eV": {"rev-vdW-DF2": -2.47, "r²SCAN+rVV10": -3.18, "optB88-vdW": -2.32, "RPBE": -0.06, "range": "3.12 eV, 155% of their mean size (0.86 eV without RPBE)", "signs": "agree"}, "reaction_energy_eV": {"rev-vdW-DF2": 0.32, "r²SCAN+rVV10": 0.26, "optB88-vdW": 0.36, "RPBE": 0.34, "range": "0.10 eV, 31% of their mean size (0.10 eV without RPBE)", "signs": "agree"}, "rates": {"about": "By transition-state theory, at kT/h over the highest in free energy of the top and the two sides, with no tunnelling, diffusion or count of equivalent paths. Where two fragments meet, a constant is per site, and is to be multiplied by both coverages. The adsorbate's atoms vibrate harmonically on a rigid slab, with imaginary modes and those under 50 cm⁻¹ raised to that, which understates the entropy of what is loosely bound.", "°C": [200, 300, 400], "forward": {"rev-vdW-DF2_zero_point_change_to_the_top_eV": -0.07, "rev-vdW-DF2_prefactor_over_the_top_at_300_°C_per_s": "4.4e+12", "log10_rate_constant_per_s": {"rev-vdW-DF2": [5.7, 7.0, 7.9], "r²SCAN+rVV10": [5.4, 6.7, 7.7], "optB88-vdW": [5.6, 6.9, 7.8], "RPBE": [5.0, 6.4, 7.4], "range": [0.7, 0.6, 0.5], "range_without_RPBE": [0.3, 0.3, 0.2]}}, "backward": {"rev-vdW-DF2_zero_point_change_to_the_top_eV": -0.01, "rev-vdW-DF2_prefactor_over_the_top_at_300_°C_per_s": "3.0e+12", "log10_rate_constant_per_s": {"rev-vdW-DF2": [8.4, 9.1, 9.6], "r²SCAN+rVV10": [7.5, 8.4, 9.0], "optB88-vdW": [8.7, 9.4, 9.8], "RPBE": [7.8, 8.7, 9.2], "range": [1.2, 1.0, 0.8], "range_without_RPBE": [1.2, 1.0, 0.8]}}, "from_the_gas": {"about": "Of an ideal gas that is trapped at every collision, and then either leaves or takes this step, on 15 sites a nm².", "collisions_per_site_and_s_at_10_Pa": [5400.0, 4900.0, 4600.0], "log10_chance_per_collision": {"rev-vdW-DF2": [0.0, 0.0, 0.0], "r²SCAN+rVV10": [0.0, 0.0, 0.0], "optB88-vdW": [0.0, 0.0, 0.0], "RPBE": [-4.6, -4.9, -5.0], "range": [4.6, 4.9, 5.0], "range_without_RPBE": [0.0, 0.0, 0.0]}}}, "in_rev-vdW-DF2": {"apart": {"BH2OC(CF3)(CHC(CF3)(O))*": "B to 3 Ru; H to 1 Ru (×2); O to 1 Ru (×2); C to 1 Ru (×3)", "BH2*": "B to 3 Ru; H to 1 Ru (×2)", "hfac*": "O to 2 Ru (×2); C to 1 Ru (×2); C to 2 Ru"}, "along_the_path": {"before": {"eV_against_the_top_on_the_structures_mesh": -0.35, "parting_B1–O4_Å": 1.5, "bonded": "B to 3 Ru; H to 1 Ru (×2); O to 1 Ru; C to 1 Ru (×3); O to 2 Ru"}, "top": {"eV_against_the_top_on_the_structures_mesh": 0.0, "parting_B1–O4_Å": 2.08, "bonded": "B to 3 Ru; H to 1 Ru (×2); O to 1 Ru; C to 1 Ru (×3); O to 2 Ru"}, "after": {"eV_against_the_top_on_the_structures_mesh": -0.02, "parting_B1–O4_Å": 2.34, "bonded": "B to 3 Ru; H to 1 Ru (×2); O to 1 Ru; C to 1 Ru (×3); O to 2 Ru"}}, "at_the_top": {"bonds_to_the_slab_Å": {"B1–Ru(s)": [2.06, 2.09, 2.19], "H2–Ru(s)": [1.87], "H3–Ru(s)": [1.92], "O4–Ru(s)": [2.06], "C5–Ru(s)": [2.25], "C6–Ru(s)": [2.24], "C8–Ru(s)": [2.12], "O9–Ru(s)": [2.14, 2.2]}, "own_bonds_Å": {"B1–H2": 1.3, "B1–H3": 1.28, "O4–C5": 1.37, "C5–C6": 1.43, "C6–C8": 1.5, "C8–O9": 1.42, "C8–C10": 1.53, "C10–F11": 1.36, "C10–F12": 1.37, "C10–F13": 1.35, "C5–C14": 1.52, "C14–F15": 1.35, "C14–F16": 1.38, "C14–F17": 1.35}, "bader_charge_e": -1.41, "bader_charges_e": {"B1": 0.87, "O4": -1.0, "C5": 0.49, "C6": -0.11, "C8": 0.36, "O9": -0.94, "C10": 1.73, "F11": -0.62, "F12": -0.64, "F13": -0.64, "C14": 1.72, "F15": -0.61, "F16": -0.63, "F17": -0.64}, "work_function_eV": {"clean": 5.29, "with_it": 5.46}, "d_band_centre_of_the_bonded_atoms_when_clean_eV": -1.46, "largest_move_of_a_slab_atom_Å": 0.19, "wavenumbers_cm-1": "30i 42 57 64 70 81 104 127 172 208 228 241 261 311 344 379 387 414 421 445 466 472 492 504 537 559 590 598 643 678 686 696 753 755 785 863 943 970 1018 1035 1067 1103 1112 1124 1192 1200 1218 1376 1903 2004 3018", "structure_Å": "B1 0.00 0.00 1.37; H2 0.16 1.19 1.87; H3 -0.88 -0.76 1.92; O4 1.71 -0.97 2.06; C5 3.06 -0.79 2.18; C6 3.95 -1.92 2.17; H7 4.90 -1.81 2.70; C8 3.49 -3.33 1.95; O9 4.61 -4.17 1.73; C10 2.66 -3.95 3.08; F11 3.34 -3.93 4.25; F12 2.37 -5.26 2.82; F13 1.48 -3.33 3.29; C14 3.40 0.39 3.08; F15 2.89 0.21 4.32; F16 2.82 1.55 2.60; F17 4.72 0.61 3.21; Ru(s) -1.36 -0.91 0.06; Ru(s) 1.46 -0.91 0.01; Ru(s) 0.05 1.58 0.04; Ru(s) 4.12 -0.88 0.19; Ru(s) 2.75 -3.26 -0.04; Ru(s) 4.17 -5.53 0.05; Ru(s) 5.51 -3.28 0.00"}}, "notes": ["Whatever has over nine atoms other than H is in a wider cell than the rest. Each energy is taken against its own cell's clean slab.", "No barrier was sought between the gas and its adsorbed state."], "run_times": ["a search for a fragment's poses with the learned potential PET-MAD (117 atoms): 1,105 s on 16 vCPUs (AMD EPYC).", "a search for a step's saddles with the learned potential PET-MAD (117 atoms): 1,180 s on 16 vCPUs (Intel Xeon).", "rev-vdW-DF2 search for a saddle and its ends in our DFT code, with the learned potential PET-MAD choosing the steps (117 atoms): 822 s on 16 vCPUs (AMD EPYC).", "rev-vdW-DF2 relaxation of a slab in our DFT code (100 atoms): 82 s on 16 vCPUs (AMD EPYC).", "rev-vdW-DF2 single point on a slab in our DFT code, with a search for lower electronic states, 2 runs (100 atoms): 47 to 779 s each on 16 vCPUs (AMD EPYC).", "r²SCAN+rVV10 single point on a slab in our DFT code, with a search for lower electronic states, 2 runs (100 to 117 atoms): 266 to 388 s each on 16 vCPUs (AMD EPYC).", "optB88-vdW single point on a slab in our DFT code, with a search for lower electronic states, 2 runs (100 to 117 atoms): 78 to 151 s each on 16 vCPUs (AMD EPYC).", "RPBE single point on a slab in our DFT code, with a search for lower electronic states, 2 runs (100 to 117 atoms): 54 to 98 s each on 16 vCPUs (AMD EPYC).", "searches for saddles and their ends with a learned potential, and not DFT (117 atoms): 28 s on one shared H100.", "a run of our DFT code that needed more memory (117 atoms): 807 s on 16 vCPUs (AMD EPYC).", "rev-vdW-DF2 single point on a slab in our DFT code, with a search for lower electronic states (117 atoms): 1,205 s on 32 vCPUs (Intel Xeon).", "rev-vdW-DF2 force constants of an adsorbate by finite differences in our DFT code, 3 runs (117 atoms): 1,449 to 2,337 s each on 16 vCPUs (AMD EPYC, Intel Xeon)."]}